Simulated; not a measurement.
{"material": "amorphous Ta₄₈Si₂₃Hf₂₀Al₉ oxide", "family": "amorphous high-κ oxides", "design": {"base": "Ta", "second": "Si", "second_percent": 23, "third": "Hf", "third_percent": 20, "fourth": "Al", "fourth_percent": 9, "nitrogen": 0}, "nominal_atomic_percent": {"Al": 2.82, "Hf": 6.26, "O": 68.7, "Si": 7.2, "Ta": 15.02}, "method": "One cell of this glass, which learned potentials quenched from the melt and DFT then relaxed. One cell's values scatter about the glass's. Springs kept the hot anions from pairing. So fast a quench leaves more disorder than a real glass has, and the composition may really crystallise or unmix. VASP then calculated the cells in r²SCAN+rVV10 at one k-point, without spin. A cell counts as relaxed if no force is over 0.15 eV/Å. A learned potential proposes how the ions follow a strain or a field, and directions in which it slides are pinned. That can leave one cell's modulus a fifth too high. The moduli are Voigt's averages, an upper bound. Neighbours are counted within 1.32 times the cation's usual distance to its three nearest anions, and their means are over the cations. The mean bond length averages each kind of bond's median. The formation energy is from the elements' crystals and molecules, whose runs had their own cutoff and k-meshes, with no correction. The electrons' responses are plain r²SCAN's. The spectrum is of independent electrons on a finer mesh, with the empty bands raised by HSE06's shift. Tauc's line is fitted where α is 30,000 to 200,000 per cm, and no gap is given where it ends well below the cells' lowest transitions. The index is at 633 nm, from ε∞ in a finite field, with that spectrum's dispersion.", "check_against_measurements": {"summary": "Against measurements on dense films and bulk glasses of oxides and oxynitrides, this method's mean error, and its root-mean-square error in a change, were: density 1% low and 5% (45 cases); Young's modulus 18% low and 21% (29 cases); index 1% high and 3% (34 cases); dielectric constant κ 3% low and 37% (76 cases); Tauc gap 13% low and 23% (31 cases, and 1 with no value). Over amorphous materials of all sorts, they were 1% high and 2% for 50 bond lengths, and 1% high and 13% for 53 coordination numbers. No formation energy or thermal conductivity was compared.", "properties": {"density": {"bar": "met", "least_change_taken_as_resolved": "12%"}, "Young's modulus": {"bar": "missed, with an error in a change of 21% (23% among films), against a bar of 11% and 64% for predicting no change", "least_change_taken_as_resolved": "26%"}, "refractive index": {"bar": "missed, with an error in a change of 4.1% among films, against a bar of 3.5% and 19% for predicting no change", "least_change_taken_as_resolved": "7%"}, "dielectric constant κ": {"bar": "missed, with an error in a change of 37% (45% among films), against a bar of 15% and 90% for predicting no change", "least_change_taken_as_resolved": "57%"}, "Tauc gap": {"bar": "missed, with an error in a change of 23%, against a bar of 9% and 39% for predicting no change", "least_change_taken_as_resolved": "26%"}, "mean bond length": {"bar": "missed, with an error in a change of 2.7% among films, against a bar of 2% and 22% for predicting no change", "least_change_taken_as_resolved": "4%"}, "mean coordination number": {"bar": "missed, with an error in a change of 13% (15% among films), against a bar of 10% and 69% for predicting no change", "least_change_taken_as_resolved": "17%"}}}, "atoms_in_the_cell": {"Al": 3, "Hf": 7, "O": 70, "Si": 7, "Ta": 15}, "density_g_per_cm3": 6.697, "youngs_modulus_gpa": 107.012, "mean_coordination": 5.312, "mean_bond_length_angstrom": 1.932, "formation_energy_ev_per_atom": -3.166, "static_dielectric_constant": 13.87, "refractive_index": 1.969, "tauc_gap_ev": 4.955, "bulk_modulus_gpa": 93.825, "shear_modulus_gpa": 40.847, "electronic_dielectric_constant": 3.75, "hse06_gap_between_levels_at_gamma_ev": 4.992, "failures": [], "structure_from_the_learned_potential": {"cubic_cell_side_angstrom": 11.036, "positions_angstrom": {"Al": [[8.476, 10.721, 6.981], [4.764, 7.63, 9.288], [5.825, 2.002, 3.193]], "Hf": [[2.568, 5.904, 10.793], [3.163, 10.08, 5.449], [8.1, 7.782, 8.212], [0.062, 0.861, 4.353], [1.037, 3.158, 1.207], [0.346, 5.542, 7.718], [8.68, 3.11, 3.078]], "O": [[2.074, 10.04, 9.659], [7.849, 10.586, 5.417], [1.601, 8.752, 5.07], [3.035, 0.896, 6.49], [7.223, 10.498, 8.18], [8.535, 6.665, 2.027], [10.034, 6.941, 0.073], [9.674, 2.378, 4.669], [6.045, 5.625, 1.501], [5.045, 9.265, 5.436], [6.658, 5.941, 5.281], [7.82, 3.354, 6.504], [2.125, 0.692, 4.127], [2.071, 1.348, 0.282], [9.374, 1.141, 7.249], [3.535, 9.128, 3.39], [4.515, 9.962, 1.171], [1.565, 1.404, 8.808], [6.765, 10.067, 3.145], [7.438, 6.764, 10.08], [6.489, 8.242, 1.193], [7.886, 5.734, 7.495], [8.367, 9.104, 9.882], [0.036, 0.01, 10.804], [2.544, 6.336, 3.893], [2.821, 2.586, 2.295], [8.942, 3.515, 8.645], [9.433, 9.299, 7.378], [2.991, 7.617, 9.25], [7.405, 1.405, 3.639], [8.73, 2.044, 1.319], [9.179, 9.403, 1.218], [9.998, 4.794, 6.077], [5.888, 7.61, 7.906], [6.649, 3.536, 2.906], [10.279, 4.109, 2.212], [0.854, 9.651, 2.266], [0.329, 3.512, 7.753], [3.062, 3.861, 7.043], [1.048, 5.242, 1.058], [0.552, 1.918, 6.02], [9.906, 7.45, 5.019], [4.677, 6.114, 10.232], [0.206, 7.185, 2.797], [5.279, 3.454, 0.012], [6.365, 4.234, 8.866], [8.033, 4.222, 0.015], [7.645, 7.886, 6.188], [10.826, 2.907, 10.705], [5.619, 7.352, 3.599], [4.324, 0.797, 10.287], [1.229, 5.706, 9.424], [9.917, 6.943, 7.495], [5.13, 1.479, 1.71], [8.352, 5.027, 3.956], [0.938, 8.39, 7.808], [10.79, 10.36, 5.552], [5.026, 9.242, 9.76], [0.162, 1.423, 2.317], [2.767, 3.823, 0.065], [9.447, 10.901, 3.307], [1.531, 5.92, 6.233], [2.365, 3.354, 4.666], [2.63, 7.355, 1.304], [4.239, 6.406, 6.153], [6.65, 10.866, 10.881], [8.663, 0.917, 9.85], [4.509, 1.746, 4.269], [4.634, 4.754, 4.081], [3.208, 9.405, 7.299]], "Si": [[5.079, 10.454, 10.762], [1.466, 0.434, 10.103], [2.304, 8.9, 8.52], [7.917, 10.932, 3.903], [7.72, 10.633, 9.705], [7.613, 4.176, 7.891], [2.997, 2.085, 3.858]], "Ta": [[10.892, 8.6, 6.227], [8.248, 7.843, 0.527], [3.038, 5.118, 5.384], [5.71, 7.594, 5.962], [9.013, 2.632, 10.594], [2.036, 2.275, 7.184], [5.394, 8.982, 2.559], [8.678, 6.085, 5.613], [10.368, 6.036, 1.683], [3.944, 2.198, 0.503], [10.567, 10.644, 1.556], [6.22, 5.39, 3.406], [9.802, 2.825, 6.711], [2.037, 7.891, 2.994], [6.273, 4.995, 10.716]]}}, "structure_relaxed_by_dft": {"cubic_cell_side_angstrom": 10.995, "positions_angstrom": {"Al": [[8.444, 10.668, 6.951], [4.754, 7.585, 9.245], [5.813, 1.988, 3.186]], "Hf": [[2.56, 5.888, 10.751], [3.161, 10.053, 5.42], [8.05, 7.766, 8.181], [0.074, 0.837, 4.342], [1.04, 3.157, 1.209], [0.325, 5.515, 7.698], [8.653, 3.077, 3.057]], "O": [[2.072, 9.997, 9.634], [7.819, 10.518, 5.392], [1.577, 8.719, 5.036], [3.044, 0.893, 6.454], [7.176, 10.436, 8.138], [8.497, 6.669, 2.054], [9.962, 6.892, 0.053], [9.662, 2.37, 4.646], [6.026, 5.625, 1.506], [5.054, 9.288, 5.366], [6.633, 5.908, 5.279], [7.787, 3.337, 6.462], [2.13, 0.67, 4.101], [2.06, 1.343, 0.298], [9.321, 1.131, 7.23], [3.501, 9.106, 3.388], [4.467, 9.933, 1.177], [1.592, 1.412, 8.766], [6.758, 10.043, 3.088], [7.38, 6.735, 10.049], [6.436, 8.214, 1.185], [7.857, 5.719, 7.479], [8.327, 9.066, 9.848], [0.02, 0.03, 10.733], [2.518, 6.308, 3.885], [2.82, 2.603, 2.309], [8.944, 3.525, 8.601], [9.392, 9.256, 7.37], [2.98, 7.568, 9.214], [7.391, 1.41, 3.65], [8.719, 1.989, 1.302], [9.129, 9.387, 1.208], [9.966, 4.766, 6.066], [5.872, 7.589, 7.865], [6.626, 3.513, 2.861], [10.25, 4.078, 2.207], [0.857, 9.636, 2.255], [0.367, 3.489, 7.708], [3.1, 3.887, 7.035], [1.047, 5.238, 1.059], [0.551, 1.861, 6.015], [9.865, 7.419, 4.972], [4.661, 6.075, 10.196], [0.187, 7.167, 2.777], [5.279, 3.442, 0.05], [6.355, 4.184, 8.852], [8.044, 4.225, 0.049], [7.622, 7.864, 6.148], [10.808, 2.904, 10.653], [5.604, 7.328, 3.62], [4.301, 0.796, 10.236], [1.196, 5.687, 9.407], [9.866, 6.927, 7.416], [5.112, 1.442, 1.719], [8.319, 4.983, 3.935], [0.917, 8.351, 7.801], [10.72, 10.315, 5.544], [4.995, 9.194, 9.732], [0.163, 1.433, 2.312], [2.762, 3.817, 0.062], [9.42, 10.866, 3.29], [1.514, 5.928, 6.226], [2.332, 3.313, 4.708], [2.633, 7.338, 1.303], [4.209, 6.427, 6.13], [6.62, 10.823, 10.849], [8.619, 0.92, 9.791], [4.509, 1.744, 4.273], [4.612, 4.723, 4.09], [3.197, 9.348, 7.258]], "Si": [[5.046, 10.414, 10.727], [1.467, 0.443, 10.056], [2.295, 8.859, 8.493], [7.894, 10.886, 3.884], [7.679, 10.594, 9.662], [7.588, 4.151, 7.851], [2.991, 2.073, 3.866]], "Ta": [[10.855, 8.548, 6.201], [8.208, 7.825, 0.536], [3.03, 5.118, 5.377], [5.689, 7.593, 5.906], [8.996, 2.629, 10.542], [2.06, 2.295, 7.142], [5.359, 8.959, 2.558], [8.646, 6.07, 5.599], [10.313, 5.996, 1.674], [3.931, 2.188, 0.513], [10.524, 10.635, 1.534], [6.21, 5.354, 3.406], [9.786, 2.801, 6.672], [2.003, 7.88, 2.983], [6.268, 4.988, 10.684]]}}, "run_times": ["melt and quench on the learned potential PET-MAD-S 1.6 (with VASP's single points, to correct its pressure), 6 runs (99 to 103 atoms): 3,544 to 5,161 s each on 4 vCPUs (Intel Xeon).", "r²SCAN+rVV10 relaxation in VASP, 6 runs (99 to 103 atoms): 296 to 1,775 s each on 16 vCPUs (AMD EPYC, Intel Xeon).", "r²SCAN response to a field in VASP, 4 runs (99 to 102 atoms): 954 to 1,862 s each on 16 vCPUs (AMD EPYC, Intel Xeon).", "r²SCAN+rVV10 force constants in VASP, 4 runs (99 to 102 atoms): 458 to 852 s each on 16 vCPUs (AMD EPYC, Intel Xeon).", "r²SCAN+rVV10 elastic constants in VASP, 6 runs (99 to 103 atoms): 681 to 1,559 s each on 16 vCPUs (AMD EPYC, Intel Xeon).", "HSE06 levels in VASP, 4 runs (99 to 102 atoms): 115 to 239 s each on 16 vCPUs (AMD EPYC, Intel Xeon).", "r²SCAN optical spectrum in VASP, 4 runs (99 to 102 atoms): 437 to 1,043 s each on 16 vCPUs (AMD EPYC, Intel Xeon)."]}